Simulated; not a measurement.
{"formula": "Fe2B2O5", "space_group": "P-1", "property": "relaxed structure and ground state", "method": {"name": "LAK", "program": "VASP 6.6.1", "in_general": "The crystal is relaxed with density functional theory in VASP, a plane-wave PAW code, using LAK, a meta-GGA functional, with spin. DFT starts from a learned potential's guess (PET-MAD or PET-OMat) where that lies near the starting structure, and from the starting structure too where the guess goes far. A few collinear magnetic orders are tried wherever a moment survives, and the relaxation keeps the starting symmetry unless such an order lowers it. All this is at 0 K, for perfectly ordered crystals, without zero-point energy, spin–orbit coupling, a Hubbard U or long-range dispersion forces. VASP gives the energies, forces and stresses, and our own optimiser moves the atoms and the cell, with the stress corrected for the finite cutoff."}, "values": {"volume_Å3_per_atom": 10.3, "density_g_per_cm3": 3.82, "formation_energy_eV_per_atom": -2.055, "band_gap_eV": 0.99, "least_direct_gap_eV": 0.99, "magnetic_order": "antiferromagnetic", "net_spin_moment_μB_per_formula_unit": 0.0, "largest_atomic_spin_moment_μB": 3.42}, "structure": {"cell": {"a": 3.344, "b": 6.116, "c": 9.354, "alpha": 104.01, "beta": 91, "gamma": 91.68}, "sites": [["Fe", "2i", 0.2368, 0.3619, 0.1003], ["Fe", "2i", 0.2667, 0.7891, 0.6344], ["B", "2i", 0.3016, 0.3186, 0.645], ["B", "2i", 0.3406, 0.8751, 0.1671], ["O", "2i", 0.219, 0.0864, 0.1767], ["O", "2i", 0.236, 0.2675, 0.4977], ["O", "2i", 0.258, 0.526, 0.7367], ["O", "2i", 0.2624, 0.6879, 0.0565], ["O", "2i", 0.4292, 0.1394, 0.7053]], "relaxed_in": "LAK", "starting_structure": "a calculated one from the Materials Project", "before_relaxation": {"space_group": "P-1", "cell": {"a": 3.212, "b": 6.18, "c": 9.302, "alpha": 104.31, "beta": 90.26, "gamma": 91.57}, "sites": [["Fe", "2i", 0.241, 0.363, 0.1009], ["Fe", "2i", 0.2489, 0.7955, 0.6412], ["B", "2i", 0.3022, 0.3229, 0.6447], ["B", "2i", 0.3427, 0.8731, 0.1682], ["O", "2i", 0.2337, 0.0867, 0.178], ["O", "2i", 0.2376, 0.2768, 0.4969], ["O", "2i", 0.2536, 0.527, 0.7396], ["O", "2i", 0.2562, 0.6892, 0.0566], ["O", "2i", 0.4327, 0.1441, 0.703]]}}, "notes_on_the_results": {"notes": ["Relaxed Fe₂B₂O₅: space group P-1, 18 atoms in the primitive cell, 10.30 Å³ per atom, 3.82 g/cm³", "Neighbours: Fe1 has 6 O at 1.98 to 2.28 Å [FeO₆ octahedron, uneven bonds, angles 81 to 105°]. Fe2 has 6 O (4 at 2.04 to 2.13 and 2 at 2.41 to 2.42 Å). B1 and B2 have 3 O at 1.35 to 1.43 Å. O1 has 1 B at 1.35 Å and 3 Fe (1 at 1.98, 1 at 2.41 and 1 at 2.42 Å). O2 has 1 B at 1.35 Å and 2 Fe at 2.04 and 2.08 Å. O3 and O4 have 1 B at 1.36 Å and 3 Fe at 2.06 to 2.28 Å. O5 has 2 B at 1.42 and 1.43 Å (135° apart) and 1 Fe at 2.13 Å. The shortest Fe–B distance is 2.70 Å and Fe–Fe 3.24 Å.", "Formation energy: −2.055 eV per atom, from ferromagnetic bcc Fe (space group Im-3m), α-rhombohedral B (space group R-3m) and O₂ molecules.", "Magnetism: antiferromagnetic, with no net moment. Spins are parallel out to 3.34 Å, and opposed in all of the Fe2–Fe2 pairs at 4.14 Å and in all at 4.17 Å. The spins form alternating (011) layers, 4.5 Å apart. The moments within atomic spheres, whose radii are about 0.4 of each atom's shortest bond and so grow with it, are Fe1 ±3.41, Fe2 ±3.42, O1 ±0.08, O2 ±0.06, O3 ±0.08, O4 ±0.08, O5 ±0.03 μB.", "This is the lowest state found from 34 collinear starts (one more did not converge). On the structure relaxed from parallel spins, rougher runs with fewer k-points give the states these energies in meV per Fe, by the share of pairs that are opposed: this order (none of Fe1–Fe1 at 3.24 Å, all of Fe2–Fe2 at 4.14 Å and none at 4.30 Å), −6.9; none of Fe1–Fe1 at 3.24 Å, none of Fe2–Fe2 at 4.14 Å and all at 4.30 Å, −3.6; none of Fe1–Fe1 at 3.24 Å, all of Fe2–Fe2 at 4.14 Å and all at 4.30 Å, −2.8; all of Fe1–Fe1 at 3.24 Å, all of Fe2–Fe2 at 4.14 Å and none at 4.30 Å, −2.8; parallel, 0. With the full k-points, and relaxed only where that promised a gain, this state lies 5.0 meV per Fe below parallel spins. Relaxing this order promised next to no gain, so its structure is the one to which the parallel start relaxed. The list leaves out further states, from −2.2 up.", "Band gap (LAK): 0.99 eV, direct. That is in the zone of the magnetic cell, which is twice as large as the crystal's primitive cell and folds its bands."]}, "run_times": {"this_calculation": ["The learned potential PET-OMat, first guess at the structure, which DFT may not use (18 atoms): 10 s on 4 vCPUs (AMD EPYC).", "VASP, LAK single point, 2 runs (18 atoms, light settings): 4.7 min (48 k-points) and 14 min (30 k-points, spin-polarised) on 4 vCPUs (AMD EPYC).", "VASP, LAK single point, 41 runs (spin-polarised): from 5.8 min (18 atoms, 48 k-points, light settings) to 1.8 h (36 atoms, 24 k-points, light settings) on 16 vCPUs, summing to 25 h.", "The learned potential PET-OMat, finite-difference Hessian to precondition DFT's relaxation (18 atoms): 15 s on 4 vCPUs (AMD EPYC).", "VASP, LAK relaxation (18 atoms, 48 k-points, spin-polarised, 8 steps): 46 min on 16 vCPUs (Intel Xeon).", "VASP, LAK single point, unfinished (36 atoms, 32 k-points, spin-polarised, light settings): 6.0 h on 16 vCPUs (AMD EPYC).", "VASP, LAK single point with band energies (36 atoms, 60 k-points, bands at 232 k-points, spin-polarised): 88 min on 32 vCPUs (AMD EPYC).", "Together these used 551 vCPU-hours."]}}